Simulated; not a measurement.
{"molecule": "MoH2F3", "what": "The cross section and rate for the ionisation of trifluorodihydridomolybdenum by electrons, with its polarisability, in the gas", "formula": "H2F3Mo", "about": "Each species is calculated as one molecule in vacuum, in its lowest form found. Molecules are chosen to fill series, and some have never been made.", "series": ["The ions of MH2F3, in the gas", "The ions of MoHₙF3, in the gas", "The ions of MoH₅₋ₙFₙ, in the gas", "The ions of MoH2Fₙ, in the gas"], "method": {"structure": "The lowest form found of the neutral, a doublet, from starts that the learned potential OrbMol-v2 proposed. It was relaxed in ωB97X-D3(BJ), in PySCF.", "cross_section": "The binary-encounter-Bethe (BEB) model of Kim and Rudd (Phys. Rev. A 50, 3954), a formula with no fitted constant, on the binding and kinetic energies of Hartree–Fock orbitals from PySCF 2.15.1. Those are in def2-TZVP. The level with the largest share (98%) of the orbital that ωB97X-D3(BJ)'s ion lacks is moved to ωB97M-V's vertical ionisation energy, as is any that lies above that, and the others keep Hartree–Fock's energies, which are often too deep. The rates depend strongly on those levels, so they're rougher than the peak. It's the total over all the ions that a collision gives, but leaves out excitation followed by autoionisation. Orbitals of like energies are listed together. Atoms beyond Ne have that basis uncontracted, and SBKJC core potentials, after Huo and Kim (Chem. Phys. Lett. 319, 576). Ionisation from those cores is left out.", "on_G₀W₀'s_levels": "The same sum, on ωB97X-D3(BJ)'s orbitals in that basis, with their binding energies from PySCF's G₀W₀ (density-fitted, by analytic continuation), and with no level moved. Each estimates a band of the photoelectron spectrum, without spin–orbit coupling, though beyond about 20 eV a real band often breaks up into satellites. Levels that DFT puts deeper than 40 eV only keep DFT's energies, and are marked so. A level's make-up is Löwdin's, in the free atoms' orbitals. Each spin has levels of its own, which only roughly stand for the ion's multiplets.", "dipole_and_polarisability": "ωB97M-V without its VV10 term, in PySCF, with all electrons in x2c-TZVPPall and diffuse functions. The polarisability is the electronic part alone, from the dipole in small static fields."}, "checks_against_measurements": ["On 1 measured peak cross section of a transition metal's compound, BEB on Hartree–Fock's levels is off by 0.30 Å² (2.0%), but that is too few to judge. BEB on G₀W₀'s levels is off by 9.7%.", "The rates, and the cross sections away from the peak, aren't checked.", "On 23 measured first photoelectron bands of transition metals' compounds (mostly closed shells), G₀W₀ is off by a mean of 0.25 eV (2.6%) and at most 0.7 eV, which passes the limit of 5% that was set beforehand. Their deeper levels aren't checked.", "On 16 measured polarisabilities (of hydrides, halides, three metallocenes and OsO4), ωB97M-V is off by a mean of 0.31 Å³ (3.6%), which passes the limit of 6% that was set beforehand, as do its trends. It had no case like this one, so this counts as unchecked."], "vertical_ionisation_energy_eV": {"ωB97M-V": 9.78, "PBE0-D3(BJ)": 9.75, "r²SCAN-D4": 9.47, "B2GP-PLYP-D3(BJ)": 9.65, "CCSD(T)": 9.7}, "Hartree–Fock_orbitals_[binding_eV,kinetic_eV,electrons]": [[12.2, 45.2, 1], [12.7, 74.5, 1, "moved to the ionisation energy"], [12.8, 58.4, 1], [15.6, 24.5, 1], [16.2, 25.1, 1], [17.3, 82.9, 4], [17.7, 82.6, 3], [18.2, 78.0, 3], [18.7, 76.6, 3], [19.2, 78.5, 4], [19.5, 74.1, 1], [42.1, 106.5, 5], [42.8, 106.2, 1], [53.0, 51.0, 2], [54.1, 51.0, 1], [55.8, 50.5, 3], [84.9, 33.2, 1], [86.8, 32.9, 1], [715.5, 1013.4, 6]], "BEB_cross_section_Å²": {"10 eV": 0.00811, "12 eV": 0.0882, "15 eV": 0.352, "20 eV": 1.25, "30 eV": 3.65, "50 eV": 6.05, "70 eV": 7.04, "100 eV": 7.48, "200 eV": 6.77, "500 eV": 4.43, "1000 eV": 2.81}, "its_peak": {"eV": 108, "Å²": 7.49}, "BEB_rate_coefficient_for_Maxwellian_electrons_m³_per_s": {"kT = 2 eV": {"value": 6.2e-17, "with_the_methods'_highest_and_lowest_ionisation_energies": [6.2e-17, 7.1e-17]}, "kT = 3 eV": {"value": 6.1e-16, "with_the_methods'_highest_and_lowest_ionisation_energies": [6.1e-16, 6.5e-16]}, "kT = 5 eV": {"value": 5.1e-15, "with_the_methods'_highest_and_lowest_ionisation_energies": [5.1e-15, 5.3e-15]}, "kT = 10 eV": {"value": 3.5e-14, "with_the_methods'_highest_and_lowest_ionisation_energies": [3.5e-14, 3.5e-14]}}, "on_G₀W₀'s_levels": {"G₀W₀_levels_[binding_eV,kinetic_eV,electrons,make-up]": [[9.7, 72.6, 1, "73% Mo 4d, 24% F 2p"], [11.0, 53.9, 1, "42% Mo 4d, 30% H 1s"], [11.3, 56.5, 1, "44% Mo 4d, 26% F 2p"], [14.6, 37.5, 1, "51% H 1s, 23% F 2p"], [14.8, 30.4, 1, "58% H 1s, 20% Mo 4d"], [14.9, 77.7, 2, "86% F 2p"], [15.3, 83.6, 5, "96% F 2p"], [15.8, 79.5, 2, "90% F 2p"], [16.2, 74.3, 3, "77% F 2p"], [16.5, 77.7, 2, "82% F 2p"], [16.9, 78.3, 4, "78% F 2p"], [36.2, 108.2, 5, "91% F 2s"], [36.9, 107.7, 1, "90% F 2s"], [47.7, 50.3, 2, "96% Mo 4p", "DFT's"], [48.6, 50.3, 4, "96% Mo 4p", "DFT's"], [75.3, 33.2, 2, "97% Mo 4s", "DFT's"], [674.1, 1012.9, 6, "100% F 1s", "DFT's"]], "BEB_cross_section_Å²": {"10 eV": 0.0117, "12 eV": 0.158, "15 eV": 0.515, "20 eV": 2.15, "30 eV": 4.93, "50 eV": 7.59, "70 eV": 8.65, "100 eV": 9.04, "200 eV": 8.02, "500 eV": 5.17, "1000 eV": 3.26}, "its_peak": {"eV": 102, "Å²": 9.04}, "BEB_rate_coefficient_for_Maxwellian_electrons_m³_per_s": {"kT = 2 eV": 1e-16, "kT = 3 eV": 9.7e-16, "kT = 5 eV": 7.7e-15, "kT = 10 eV": 4.8e-14}, "agreement": "Its first level, at 9.70 eV, is 1% below ωB97M-V's vertical ionisation energy. Its peak is 21% above that on Hartree–Fock's levels, and its rate at kT = 3 eV is 61% above theirs."}, "in_ωB97M-V": {"dipole_moment_D": 0.47, "mean_polarisability_Å³": 6.18}, "atoms_in_ωB97X-D3(BJ)_Å": "Mo 0.000 0.000 0.000; H -1.380 -0.415 -0.786; H -1.444 -0.363 0.673; F 0.193 0.754 1.697; F 0.855 -1.602 -0.278; F 0.109 1.312 -1.301", "run_times": ["ωB97X-D3(BJ) relaxations of a neutral species, with its vibrations, and its single points in four functionals and with spin–orbit coupling, and its ions at that structure, its Hartree–Fock orbitals and its dipole in small fields, in PySCF (6 atoms): 662 s on 4 vCPUs (AMD EPYC).", "ωB97X-D3(BJ) single points of a neutral and its cation, with the neutral's Hartree–Fock orbitals and G0W0 levels, in PySCF (6 atoms): 41 s on 4 vCPUs (Intel Xeon)."]}